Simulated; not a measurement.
{"formula": "TcSbO2F8", "space_group": "P2_1/c", "property": "Bader charges", "method": {"name": "r²SCAN+rVV10, with Bader's analysis of the density", "program": "our DFT code", "known_error": "In our tests on over 100 crystals, our DFT code's and VASP's mean charges of an element differed by 0.01 e in the median, and by about 0.3 e at most, in perchlorates, where our DFT code's match a calculation with all the electrons."}, "notes": ["Sites are numbered by element in the order of the structure's list, and are given only where an element's atoms differ by 0.05 e or more.", "A Bader charge is not an oxidation state: in a salt it's usually smaller, and in an alloy it also counts how the atoms share the space.", "Our own script averages the atoms' charges, and gives any maximum of the density on a bond between two like atoms of a non-metal or metalloid to those atoms.", "The values leave out spin–orbit coupling.", "The remaining notes are on the crystal's structure and ground state.", "The gap of a halide in r²SCAN+rVV10 is typically 25 to 35% too narrow, by our tests."], "structure": {"cell": {"a": 7.082, "b": 10.261, "c": 11.381, "beta": 126.04}, "sites": [["Tc", "4e", 0.0022, 0.1725, 0.155], ["Sb", "4e", 0.402, 0.0177, 0.6824], ["O", "4e", 0.053, 0.5259, 0.3144], ["O", "4e", 0.2548, 0.7437, 0.4439], ["F", "4e", 0.0435, 0.1348, 0.0151], ["F", "4e", 0.1296, 0.2507, 0.3292], ["F", "4e", 0.1756, 0.1497, 0.6462], ["F", "4e", 0.1885, 0.6126, 0.1451], ["F", "4e", 0.2825, 0.0186, 0.4859], ["F", "4e", 0.3783, 0.1189, 0.2828], ["F", "4e", 0.3807, 0.6461, 0.7781], ["F", "4e", 0.4765, 0.5148, 0.6203]], "relaxed_in": "r²SCAN+rVV10", "starting_structure": "a measured one from the Crystallography Open Database"}, "values": {"mean_charges_e": {"Tc": 2.82, "Sb": 3.4, "O": -0.51, "F": -0.65}, "charges_of_unlike_sites_e": {"F1": -0.51, "F2": -0.49, "F3": -0.73, "F4": -0.69, "F5": -0.69, "F6": -0.73, "F7": -0.69, "F8": -0.69}, "mean_basin_volumes_Å3": {"Tc": 8.9, "Sb": 8.2, "O": 15.3, "F": 14.6}}, "ground_state": {"method": "r²SCAN+rVV10", "program": "our DFT code", "energy_above_hull_meV_per_atom": 0, "magnetic_order": "none"}, "notes_on_the_results": {"notes": ["The remaining notes are on the crystal's structure and ground state.", "Its volume ends 7% smaller than in the measured structure from which it began. The calculation leaves out thermal and zero-point expansion."]}, "run_times": {"this_property": ["Our DFT code, r²SCAN+rVV10 single point with Bader charges (48 atoms, 72 k-points): 58 s on 16 vCPUs (AMD EPYC)."]}}